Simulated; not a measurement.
{"defect": "interstitial F", "place": "2.2 Å from the electrode's outer plane at interface 1", "stack": "amorphous Al₂O₃ between Ru(0001) electrodes", "series": ["Interstitial F, in a stack of amorphous Al₂O₃ between Ru(0001) electrodes, by its depth", "Interstitials at interface 1, in a stack of amorphous Al₂O₃ between Ru(0001) electrodes, by the element", "Interstitial F at the interface, for amorphous Al₂O₃ between electrodes, by the electrode"], "model": "The clean cell has 215 atoms and an area of 95 Å², with sides of 9.8 and 9.8 Å. It repeats the electrode and the oxide with no vacuum, so it's a shorted capacitor with two interfaces, whose outer planes of metal are 18.9 Å apart. The electrode is 5 atomic planes of hcp Ru(0001). It has r²SCAN's lattice. The oxide has its exact formula, with no further oxygen for the electrode. So thin a glass lies partly in layers along the electrodes. The learned potential PET-MAD melted the oxide and cooled it over 19 ps to its bulk's density, with springs that kept the electrode whole and the layers from mixing. r²SCAN took the lowest of 3 such stacks, tried 14 local disturbances on it (none of the last round lowered it by over 0.06 eV), and relaxed its atoms and period. It is one model, and a real interface has many structures. A barrier comes from a straight line through the oxide's inner potentials, extended towards the metal, though in a glass they can bend. ", "method": "Plane-wave PAW DFT, with waves that fade out about a cutoff of 510 eV and end at 561, a shifted 2×2×1 k-mesh and 0.2 eV of Gaussian smearing, extrapolated to none. The meta-GGA r²SCAN relaxed all the atoms. The screened hybrid HSE06, the meta-GGA LAK and the GGA PBEsol are single points on its structures. Each functional's last run had a search for lower electronic states, and a free spin unless a note says otherwise. A hybrid gives the oxide the widest gap of these, and is the least suited to the metal. The learned potential PET-MAD tried it in 14 voids of this region, and relaxed 28 more starts around the best. r²SCAN relaxed 5 of the resulting forms. Before r²SCAN's lowest form was chosen, another learned potential relaxed 64 distortions of the best so far, and r²SCAN relaxed 3 of the new forms that it gave. The lattice is the clean stack's. Every formation energy includes r²SCAN's step to a 4×4×1 mesh, which is +0.03 eV. The oxide's band edges are its bulk's in the same functional, lined up by the potential at its inner atoms. A glass's lie in the tails of its bands. The cell is neutral, so any charge on the defect comes from the electrodes, whose Fermi level sets it. Every value is for this cell's 10.5 × 10¹³ defects per cm², with no correction to a lone defect. Inside the oxide that density favours smaller charges, lowers a positive defect's levels and raises a negative one's. No value has vibrations or temperature.", "known_errors": "Against 10 measured barriers for electrons, in stacks with stoichiometric interfaces, HSE06 was 1.34 eV off on average (42% of their size), mostly too low. That failed our check, as it did no better between like cases than predicting no change. Against 8 measured barriers for electrons, in stacks with oxidised interfaces, HSE06 was 0.80 eV off on average (25% of their size), mostly too low. That failed our check, as it did no better between like cases than predicting no change. A defect's shift of the barrier had the measured sign in 9 of 9 cases in HSE06, as a median over sites, though 7 of those medians were under 0.1 eV. No formation energy or size of a shift was checked. Where this model's barriers differ from a real gate's, a defect inside the oxide can take another charge there, and its energy differs by about its charge times that. In r²SCAN, doubling the cell's area (at one k-point) lowered the formation energies of charged defects inside the oxide by 0.07 to 0.21 eV in HfO₂ (four cases, averaging 3.5% of their mean size) and by 0.4 to 0.5 eV in SiO₂ (three, 23%). It moved two in amorphous Al₂O₃ by −0.1 and +0.7 eV, the second of which had rebuilt the small cell's glass, and two at an interface by up to 0.06 eV. A harder search, from other random starts, agreed within 0.02 eV in 22 of 23 sampled cases, and lowered one O vacancy in a glass by 1.4 eV (23%). Both used only PET-MAD. Further starts from another learned potential lowered 5 of 50 cases by over 0.1 eV, by a median of 0.4 eV (19%) and up to 4.8, and the method says whether this case had those. No search annealed, so a lower form can still be missed, above all in a glass.", "notes": ["The barrier's shift is this form's, and not the defect's in general. In r²SCAN another form is 0.05 eV higher, and at this cell's density shifts it by +0.49 eV instead of +0.13.", "With a free spin HSE06 makes a false magnet of this electrode (0.30 μB on its average atom), so its values here have no spin."], "conventions": "A formation energy exchanges atoms with F₂ molecules. Edges and peaks count from the Fermi level, and the near atoms' places from the defect, with z rising through the oxide from interface 1 to 2. The barrier runs from the Fermi level to the oxide's conduction edge. The bands' shift fades towards a far electrode because the two are shorted. The barrier's shift follows that of the bands back to the nearer interface, and a positive one raises the electrode's effective work function. A peak is one in the density of Kohn–Sham states on the oxide's atoms near the defect, between −5 and +2.8 eV, and isn't a charge transition level. An orbital of both spins that lay wholly on those atoms would count as two states.", "formation_energy_eV": {"HSE06": -3.39, "LAK": -3.86, "r²SCAN": -3.71, "PBEsol": -3.39}, "shift_of_that_barrier_eV": {"HSE06": 0.15, "LAK": 0.15, "r²SCAN": 0.13, "PBEsol": 0.1}, "agreement_of_the_functionals": {"formation_energy": "the same sign in all, with a spread of 0.47 eV, or 13% of its mean size", "shift_of_the_barrier": "the same sign in all, with a spread of 0.05 eV, or 38% of its mean size"}, "relaxed_structure": {"r²SCAN": {"bonds_angstrom": {"F216": {"Al150": 1.76, "Ru63": 2.28}}, "broken_bonds_angstrom": {"Al150–O197": 2.9}, "largest_move_of_a_host_atom_angstrom": {"within 5 Å": 0.83, "beyond": 0.1}, "near_atoms_angstrom": {"F216": [0.0, 0.0, 0.0], "Al150": [-1.09, -1.37, 0.08], "Ru63": [0.5, -0.42, -2.19], "O106": [2.45, 0.07, 1.06], "O181": [-0.19, -2.39, 1.27], "O139": [-2.28, -0.96, 1.39], "O93": [0.06, -0.11, 2.88], "Al136": [1.46, 0.79, 2.38], "Ru66": [-1.42, 1.45, -2.2], "Ru67": [-2.13, -1.13, -2.21], "Al88": [-1.07, -1.55, 2.7], "O78": [0.71, 2.4, 2.16], "Ru62": [1.23, 2.15, -2.2], "O201": [-2.64, -0.28], "Al211": [2.92, 0.8], "Ru64": [-0.25, -3.03, -2.19], "O132": [0.88, 3.63, -0.67]}}}, "other_minima_without_the_electronic_search": {"r²SCAN": [{"eV_higher": 0.05, "bonded_to": "one Al and one Ru"}, {"eV_higher": 0.13, "bonded_to": "one Al and one Ru"}, {"eV_higher": 0.37, "bonded_to": "three Ru"}, {"eV_higher": 0.43, "bonded_to": "one Al"}, {"eV_higher": 0.49, "bonded_to": "one Al and one Ru"}]}, "electrons": {"HSE06": {"those_edges_as_the_layer_of_defects_shifts_them_eV": {"valence": -2.88, "conduction": 2.56}, "peaks_that_it_adds_in_that_gap": "none found", "bader_electrons_gained_by_the_electrode": -0.62, "bader_charges": {"F216": -0.87, "Al150": 2.37, "Ru63": 0.13}, "their_changes_from_the_clean_stack": {"Al150": 0.09, "Ru63": 0.13}, "shift_of_the_oxide's_bands_eV_by_distance_from_that_interface": {"4 Å": 0.14, "7 Å": 0.09, "10 Å": 0.09, "13 Å": 0.05, "15 Å": 0.03}}, "LAK": {"those_edges_as_the_layer_of_defects_shifts_them_eV": {"valence": -2.3, "conduction": 2.18}, "peaks_that_it_adds_in_that_gap": "none found", "bader_electrons_gained_by_the_electrode": -0.65, "bader_charges": {"F216": -0.87, "Al150": 2.39, "Ru63": 0.12}, "their_changes_from_the_clean_stack": {"Al150": 0.08, "Ru63": 0.12}, "spin_on_the_near_atoms_muB": 0.05, "shift_of_the_oxide's_bands_eV_by_distance_from_that_interface": {"4 Å": 0.14, "7 Å": 0.09, "10 Å": 0.08, "13 Å": 0.05, "15 Å": 0.03}}, "r²SCAN": {"those_edges_as_the_layer_of_defects_shifts_them_eV": {"valence": -2.19, "conduction": 2.18}, "peaks_that_it_adds_in_that_gap": "none found", "bader_electrons_gained_by_the_electrode": -0.62, "bader_charges": {"F216": -0.86, "Al150": 2.38, "Ru63": 0.13}, "their_changes_from_the_clean_stack": {"Al150": 0.08, "Ru63": 0.13}, "spin_on_the_near_atoms_muB": 0.0, "shift_of_the_oxide's_bands_eV_by_distance_from_that_interface": {"4 Å": 0.13, "7 Å": 0.08, "10 Å": 0.07, "13 Å": 0.05, "15 Å": 0.03}}, "PBEsol": {"those_edges_as_the_layer_of_defects_shifts_them_eV": {"valence": -1.89, "conduction": 1.73}, "peaks_that_it_adds_in_that_gap": "none found", "bader_electrons_gained_by_the_electrode": -0.58, "bader_charges": {"F216": -0.84, "Al150": 2.28, "Ru63": 0.12}, "their_changes_from_the_clean_stack": {"Al150": 0.09, "Ru63": 0.12}, "spin_on_the_near_atoms_muB": 0.0, "shift_of_the_oxide's_bands_eV_by_distance_from_that_interface": {"4 Å": 0.11, "7 Å": 0.06, "10 Å": 0.06, "13 Å": 0.04, "15 Å": 0.02}}}, "run_times": ["survey of an interstitial's places with the learned potential PET-MAD (216 atoms): 140 s on 16 vCPUs (Intel Xeon).", "search of the defect's forms with the learned potential PET-MAD (216 atoms): 325 s on 16 vCPUs (AMD EPYC).", "relaxation with r²SCAN, 9 runs (215 to 216 atoms): 51 to 657 s each on 16 vCPUs (AMD EPYC, AMD EPYC 9755, AMD EPYC 9R45, Intel Xeon).", "single point with r²SCAN, 4 runs (215 to 216 atoms): 232 to 677 s each on 16 vCPUs (AMD EPYC, AMD EPYC 9R45, Intel Xeon).", "relaxations with a learned potential, and not DFT (216 atoms): 12 s on one shared H100.", "single point with HSE06 (215 atoms): 897 s on one H200.", "single point with HSE06, 2 runs (215 to 216 atoms): 46 to 48 s each on one H100.", "single point with LAK, 2 runs (215 to 216 atoms): 1,353 to 3,217 s each on 16 vCPUs (AMD EPYC, AMD EPYC 9755).", "single point with PBEsol, 2 runs (215 to 216 atoms): 260 to 1,356 s each on 16 vCPUs (AMD EPYC, Intel Xeon Platinum 8375C)."]}